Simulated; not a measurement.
{"formula": "NiTiMoO6", "space_group": "P4_2nm", "property": "electronic permittivity and Born charges", "method": {"name": "HSE06 perturbation theory, with the ions held, on the structure from r²SCAN+U (U = 2.4 eV on Ni, 1.4 eV on Ti and 2.7 eV on Mo), in its magnetic order and averaged over that order's domains", "program": "dft", "known_error": "In our tests of HSE06 on 15 magnetic insulators, beside four in which it gave no value or didn't finish, the electronic permittivity was typically 6% from the measured one, and no crystal's mean error was much over 10%, except in two compounds of Eu, whose values were 20 and 51% too high."}, "notes": ["The indices and the reflectance, at normal incidence, hold well below the gap and above the vibrations, and the polarisability is by Clausius and Mossotti's relation. A single permittivity is a mean over directions, and the single index and the reflectance follow from the mean electronic permittivity. The principal indices are listed lowest first, and the birefringence is their spread.", "Tensors have x along a and y in the plane of a and b, and a Born tensor is that of the atom at its site's listed position, with a row for each direction of the field. An element's sites are numbered in the structure's order.", "The remaining notes are on the crystal's structure and ground state.", "In our tests on oxides of divalent Mn or Ni, the gap in r²SCAN with a U was mostly too narrow, by up to 1.8 eV.", "r²SCAN+U can choose the wrong magnetic order, or give one to a crystal that really has none."], "caution": "Some of these results are doubtful; see the notes after them.", "structure": {"cell": {"a": 4.645, "c": 8.86}, "sites": [["Ni", "2a", 0, 0, 0], ["Ti", "2a", 0, 0, 0.3286], ["Mo", "2a", 0, 0, 0.6661], ["O", "4c", 0.189, 0.189, 0.5027], ["O", "4c", 0.2018, 0.2018, 0.82], ["O", "4c", 0.2061, 0.2061, 0.1729]], "relaxed_in": "r²SCAN+U (U = 2.4 eV on Ni, 1.4 eV on Ti and 2.7 eV on Mo)", "starting_structure": "a calculated one from the Alexandria database"}, "values": {"electronic_permittivity": 6.64, "refractive_index": 2.58, "principal_refractive_indices": [2.55, 2.55, 2.629], "birefringence": 0.08, "reflectance_below_the_gap": 0.194, "electronic_polarisability_Å3_per_formula_unit": 14.9, "electronic_permittivity_tensor": [[6.5, 0, 0], [0, 6.5, 0], [0, 0, 6.91]], "born_charges_e": [{"site": "Ni", "mean": 2.22, "tensor": [[2.12, -0.38, 0], [-0.38, 2.12, 0], [0, 0, 2.43]]}, {"site": "Ti", "mean": 6.9, "tensor": [[6.64, -0.97, 0], [-0.97, 6.64, 0], [0, 0, 7.42]]}, {"site": "Mo", "mean": 9.14, "tensor": [[8.83, -1.07, 0], [-1.07, 8.83, 0], [0, 0, 9.77]]}, {"site": "O1", "mean": -2.8, "tensor": [[-2.0, -0.76, 0.48], [-0.76, -2.0, 0.48], [0.29, 0.29, -4.41]]}, {"site": "O2", "mean": -3.17, "tensor": [[-3.22, -1.93, -1.25], [-1.93, -3.22, -1.25], [-0.99, -0.99, -3.08]]}, {"site": "O3", "mean": -3.16, "tensor": [[-3.58, -2.31, 0.9], [-2.31, -3.58, 0.9], [0.71, 0.71, -2.32]]}]}, "ground_state": {"method": "r²SCAN+U", "program": "dft", "energy_above_hull_meV_per_atom": 57, "magnetic_order": "antiferromagnetic"}, "notes_on_the_results": {"notes": ["The structure's stability wasn't tested in HSE06. In r²SCAN+U a vibration at Γ is imaginary, at 141i cm⁻¹."]}, "run_times": {"this_property": ["HSE06 single point (36 atoms, 12 k-points, spin-polarised): 3.2 min on 16 vCPUs (Intel Xeon).", "HSE06 DFPT permittivity and Born charges with their ground state (36 atoms, 12 k-points, further k-points of its own for the field's response, spin-polarised): 12 min on 32 vCPUs (Intel Xeon).", "Together these used 7.0 vCPU-hours."]}}